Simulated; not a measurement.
{"formula": "Ti2CS", "space_group": "P6_3/mmc", "property": "the elastic constants, and the bulk, shear and Young's moduli", "method": {"name": "small strains, starting from the crystal as relaxed in OFR2", "program": "VASP 6.6.1", "run_in": "OFR2", "as_run": ["VASP strained the relaxed crystal, in OFR2."], "in_general": "The cell is strained slightly along each independent direction, its atoms are relaxed, and the elastic constants are read from the stresses, in the ground state's own method and magnetic order. The moduli are Hill's means for a dense polycrystal at 0 K. They say how a perfect crystal gives at first, and nothing of when it yields or breaks. Our DFT code, VASP or ABINIT gives the forces and stresses, and our own scripts fit the constants to them. Outside our DFT code they also relax the atoms, and they correct VASP's stress for its cutoff."}, "notes": ["VASP strained the relaxed crystal, in OFR2."], "structure": {"cell": {"a": 3.188, "c": 11.192}, "sites": [["Ti", "4f", "1/3", "2/3", 0.5994], ["C", "2a", 0, 0, 0], ["S", "2c", "1/3", "2/3", 0.25]], "relaxed_in": "OFR2", "starting_structure": "a measured one from the Crystallography Open Database"}, "values": {"bulk_modulus_in_GPa": 192, "shear_modulus_in_GPa": 140, "Young's_modulus_in_GPa": 338}, "notes_on_the_results": {"notes": ["Elastic constants in GPa (atoms relaxed under strains of about 2%, x along a and y in the plane of a and b): C₁₁ = 351, C₁₂ = 105, C₁₃ = 111, C₃₃ = 376, C₄₄ = 167.", "A polycrystal, by Hill's mean: bulk modulus 192 GPa, shear modulus 140 GPa, Young's modulus 338 GPa, Poisson's ratio 0.21."]}, "run_times": {"this_calculation": ["The learned potential PET-OMat, finite-difference Hessian to precondition DFT's relaxation, 4 runs (8 atoms): 10 to 12 s each on 4 vCPUs (AMD EPYC), summing to 43 s.", "VASP, OFR2 relaxation in a fixed cell for the elastic constants, 2 runs (8 atoms, 2,646 k-points, 3 steps): 6.0 to 8.7 min each on 16 vCPUs (AMD EPYC).", "VASP, OFR2 relaxation in a fixed cell for the elastic constants, 2 runs (8 atoms, 2,646 k-points, 3 steps): 19 to 24 min each on 32 vCPUs (AMD EPYC).", "Together these used 27 vCPU-hours."]}}